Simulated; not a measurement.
{"formula": "Bi2GeSe4", "space_group": "R-3m", "property": "phonon spectrum", "method": {"name": "harmonic phonons by finite displacements in r²SCAN+rVV10", "program": "The DFT code for the forces and phonopy 4.13 for the interpolation, with our own scripts for the force constants and sums", "known_error": "In our tests of r²SCAN on insulators without moments, the highest optical frequency at Γ, without any longitudinal shift, was typically 1.3% from the measured one (91 crystals) and the entropy at 298 K 1.2% (62), with nine in ten within about 6 and 4%, but one soft polar mode was 30% too low."}, "notes": ["The force constants are from frozen waves at 4 distinct wavevectors, on a superlattice that is at least 8 Å across.", "The LO–TO splitting is from Born charges and ε∞ found by perturbation theory with r²SCAN.", "The sums over the modes are given whether or not the crystal survives to each temperature, and leave out anharmonicity and thermal expansion.", "An instability between the calculated wavevectors could be missed, as could a weak one to a uniform strain.", "The Debye temperature is that of a Debye spectrum with the same mean frequency, and can lie far from the usual one, which rests on the sound waves.", "The dispersion's lines are in the reciprocal axes of the conventional cell, and run from Γ up to the wave that doubles the primitive cell. A point with * is interpolated, which is least sure for the lowest branches, and can make a real mode imaginary. At ζ = 0 the longitudinal modes have their shift for that direction. On a superlattice under 10 Å across, a low mode with * can be off by half or more, as one was in our test of HfVGe.", "Wavevectors q are in the reciprocal axes of the conventional cell.", "The vibrations are calculated without spin–orbit coupling, which can shift them with such heavy atoms.", "The remaining notes are on the crystal's structure and ground state.", "The ground state's two gaps alone don't show whether spin–orbit coupling has inverted the bands.", "Without spin–orbit coupling, the gap in r²SCAN+rVV10 of a compound of Pb, Bi or Po can be far wider than the real one, as it is in PbTe and Bi₂Te₃.", "With spin–orbit coupling a gap in r²SCAN+rVV10 is usually too narrow, unless the bands are inverted, so it needn't be nearer the real one than the gap without."], "caution": "Some of these results are doubtful; see the notes after them.", "values": {"has_imaginary_modes": null, "highest_frequency_cm-1": 188, "optical_frequencies_at_gamma_cm-1": [9, 9, 32, 32, 55, 64, 64, 107, 117, 117, 135, 135, 140, 140, 156, 157, 186, 188], "frequencies_at_zone_boundary_cm-1": {"q = (0, 0, 3/2)": [8, 8, 23, 30, 30, 35, 35, 47, 65, 65, 113, 113, 113, 137, 137, 139, 139, 157, 182, 186, 187], "q = (0, 1/2, 1)": [9, 21, 47, 49, 51, 56, 75, 80, 85, 92, 102, 107, 120, 130, 132, 134, 136, 143, 150, 162, 172], "q = (1/2, 0, 1/2)": [11, 18, 47, 49, 52, 54, 75, 80, 84, 93, 107, 108, 118, 127, 129, 135, 137, 146, 149, 165, 170]}, "dispersion_cm-1": {"(ζ, 0, 0)": {"ζ = 0": [0, 0, 0, 9, 32, 32, 55, 61, 64, 107, 117, 117, 130, 135, 140, 140, 156, 157, 170, 186, 188], "ζ = 3/8*": [34, 39, 46, 50, 52, 54, 75, 83, 89, 100, 108, 115, 117, 123, 128, 133, 137, 146, 152, 167, 172], "ζ = 3/4*": [36, 44, 46, 46, 47, 65, 69, 80, 91, 104, 110, 111, 123, 125, 129, 137, 144, 157, 165, 167, 177], "ζ = 9/8*": [26, 27, 35, 39, 44, 48, 52, 69, 71, 107, 113, 120, 130, 131, 136, 138, 143, 158, 175, 180, 182], "ζ = 3/2": [9, 21, 47, 49, 51, 56, 75, 80, 85, 92, 102, 107, 120, 130, 132, 134, 136, 143, 150, 162, 172]}, "(ζ, ζ, 0)": {"ζ = 0": [0, 0, 0, 9, 32, 32, 55, 61, 64, 107, 117, 117, 130, 135, 140, 140, 156, 157, 170, 186, 188], "ζ = 1/6*": [35, 46, 47, 50, 50, 69, 72, 90, 93, 101, 108, 110, 121, 123, 127, 134, 146, 151, 163, 165, 169], "ζ = 1/4*": [40, 45, 46, 56, 58, 71, 75, 88, 95, 106, 108, 112, 113, 120, 127, 131, 133, 138, 148, 158, 160], "ζ = 1/3*": [43, 44, 53, 58, 59, 75, 75, 94, 94, 109, 112, 112, 114, 122, 122, 127, 129, 131, 136, 154, 155], "ζ = 1/2": [9, 21, 47, 49, 51, 56, 75, 80, 85, 92, 102, 107, 120, 130, 132, 134, 136, 143, 150, 162, 172]}, "(0, 0, ζ)": {"ζ = 0": [0, 0, 0, 9, 9, 32, 32, 55, 64, 64, 111, 117, 117, 135, 135, 140, 140, 157, 181, 186, 188], "ζ = 3/8*": [4, 4, 8, 15, 15, 32, 32, 54, 64, 64, 112, 117, 117, 136, 136, 140, 140, 157, 181, 186, 187], "ζ = 3/4*": [6, 6, 15, 24, 24, 32, 32, 51, 64, 64, 112, 115, 115, 136, 136, 139, 139, 157, 181, 186, 187], "ζ = 9/8*": [7, 7, 21, 29, 29, 33, 33, 48, 65, 65, 113, 113, 113, 137, 137, 139, 139, 157, 182, 186, 187], "ζ = 3/2": [8, 8, 23, 30, 30, 35, 35, 47, 65, 65, 113, 113, 113, 137, 137, 139, 139, 157, 182, 186, 187]}}, "density_of_states": {"bin_width_cm-1": 10, "percent_of_modes": [0, 1, 2, 5, 12, 7, 4, 5, 5, 4, 8, 8, 10, 10, 5, 5, 5, 3, 1]}, "mean_frequency_cm-1": 101, "mean_frequency_by_element_cm-1": {"Bi": 74, "Ge": 82, "Se": 120}, "debye_temperature_of_the_mean_frequency_K": 194, "widest_gap_cm-1": 0, "zero_point_energy_meV_per_atom": 18.8, "vibrational_free_energy_meV_per_atom": {"50 K": 17, "100 K": 9, "200 K": -21, "298 K": -63, "600 K": -237, "1000 K": -527}, "vibrational_entropy_J_per_K_mol_atoms": {"50 K": 8.8, "100 K": 20.8, "200 K": 36.3, "298 K": 45.9, "600 K": 63.2, "1000 K": 75.9}, "isochoric_heat_capacity_J_per_K_mol_atoms": {"50 K": 13.3, "100 K": 20.6, "200 K": 23.7, "298 K": 24.4, "600 K": 24.8, "1000 K": 24.9}, "isochoric_specific_heat_at_298_K_J_per_g_K": 0.212, "mean_on_site_force_constant_N_per_m": {"Bi": 89, "Ge": 37, "Se": 72}, "rms_displacement_along_one_axis_at_298_K_Å": null, "rms_displacement_along_one_axis_at_0_K_Å": null, "rms_displacement_by_axis_at_298_K_Å": null}, "structure": {"cell": {"a": 4.092, "c": 39.115}, "sites": [["Bi", "6c", 0, 0, 0.4237], ["Ge", "3a", 0, 0, 0], ["Se", "6c", 0, 0, 0.1307], ["Se", "6c", 0, 0, 0.2935]], "relaxed_in": "r²SCAN+rVV10", "starting_structure": "a calculated one from the Alexandria database"}, "ground_state": {"method": "r²SCAN+rVV10", "program": "dft", "energy_above_hull_meV_per_atom": 27, "magnetic_order": "none"}, "notes_on_the_results": {"notes": ["The optical frequencies at Γ are without the shift of the longitudinal modes, which takes none above the highest.", "The zone's boundary is listed only where a wave doubles the cell. The softest mode there has 57% of its kinetic energy on Bi, 32% on Ge and 11% on Se, and moves the atoms mostly perpendicular to c. Ge moves furthest.", "The spectrum has no gap wider than 6 cm⁻¹.", "A mode at Γ or on the zone's boundary is too soft, beside the calculation's noise, to be sure of its frequency or that it's real, so the displacements are unsettled and may be far off, and the sums at 50 to 200 K are less sure than the rest."]}, "run_times": {"this_property": ["r²SCAN+rVV10 single point (7 atoms, 392 k-points): 18 s on 4 vCPUs (AMD EPYC).", "r²SCAN+rVV10 single point, 28 runs: from 22 s (7 atoms, 392 k-points) to 62 s (14 atoms, 196 k-points) on 16 vCPUs (AMD EPYC), summing to 19 min.", "r²SCAN DFPT permittivity and Born charges with their ground state (7 atoms, 256 k-points, 800-point k-mesh for the density and further k-points of its own for the field's response): 92 s on 16 vCPUs (AMD EPYC).", "phonopy, phonon spectrum and thermal properties from given force constants (7 atoms): 2 s on 4 vCPUs (Intel Xeon).", "phonopy, phonon density of states from given force constants (7 atoms): 1 s on 4 vCPUs (Intel Xeon).", "phonopy, phonon dispersion from given force constants (7 atoms): 2 s on 4 vCPUs (Intel Xeon).", "Together these used 5.5 vCPU-hours."]}}